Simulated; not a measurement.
{"formula": "PdPt3Au", "space_group": "C2/m", "property": "relaxed structure and formation energy", "method": {"name": "r²SCAN", "program": "dft", "known_error": "On alloys and other crystals with few anions or none in our tests, it missed measured formation enthalpies by 0.05 eV per atom and volumes by 1.5% on average. Its competing phases and elements may have used any of our builds. Put on one zero, their energies agreed within 0.13 meV per atom in nine of ten, but about one magnetic run in fifty ended in another state."}, "notes": ["A learned potential took the relaxation's first steps, and DFT finished it. No distortion of lower symmetry was looked for, except any that an order of spins or orbitals brings, so the crystal may be unstable against one.", "The values with spin–orbit coupling rest on a further run, with no atom moved. All the others leave it out.", "The hull is built from a list of measured and predicted phases of these elements, in the same method. Most of those were relaxed by a learned potential and then loosely by DFT, which in a few left the potential's cell as it was.", "In our tests the cohesive energies of 22 transition metals missed by 0.4 eV per atom on average, and a compound carries its elements' errors in proportion.", "The states at the Fermi level are averaged over about 0.1 eV.", "A label such as Pt1 counts that element's sites, in the structure's order.", "The formation energy is relative to fcc Pd (ferromagnetic in r²SCAN, unlike the real metal; the moments lower that metal by about 10 meV per Pd atom), fcc Pt and fcc Au.", "Our list of phases has no other structure of this formula, so none was compared."], "structure": {"cell": {"a": 12.674, "b": 4.762, "c": 5.527, "beta": 108.85}, "sites": [["Pd", "4i", 0.0998, 0, 0.4558], ["Pt", "4i", 0.1004, 0, 0.9577], ["Pt", "4i", 0.2954, 0, 0.3459], ["Pt", "4i", 0.2964, 0, 0.846], ["Au", "4i", 0.4999, 0, 0.2515]], "relaxed_in": "r²SCAN", "before_relaxation": {"source": "a calculated one from the Alexandria database", "space_group": "C2/m", "cell": {"a": 12.785, "b": 4.795, "c": 5.564, "beta": 108.34}, "sites": [["Pd", "4i", 0.1, 0, 0.4559], ["Pt", "4i", 0.1007, 0, 0.9579], ["Pt", "4i", 0.2953, 0, 0.3467], ["Pt", "4i", 0.2963, 0, 0.8469], ["Au", "4i", 0.4999, 0, 0.2512]]}}, "values": {"formation_energy_eV_per_atom": 0.035, "energy_above_hull_meV_per_atom": 79, "cohesive_energy_eV_per_atom": 4.88, "band_gap_eV": 0.0, "states_at_fermi_level_per_eV_per_atom": 1.05, "unenhanced_sommerfeld_coefficient_mJ_per_K2_per_mol_of_atoms": 2.49, "density_g_per_cm3": 18.7, "volume_Å3_per_atom": 15.78, "magnetic_order": "none", "formation_energy_with_spin_orbit_eV_per_atom": 0.034, "band_gap_with_spin_orbit_eV": 0.0, "states_at_fermi_level_with_spin_orbit_per_eV_per_atom": 1.04, "dimensions_of_bonding": 3, "is_polar": false, "nearest_neighbours_Å": {"Pt–Pt": 2.7, "Pd–Pt": 2.72, "Au–Au": 2.75}, "neighbours": {"Pd": "7 Pt at 2.72 to 2.81 Å, 1 Pd at 2.73 Å and 2 Au at 2.76 Å", "Pt1": "5 Pt at 2.70 to 2.76 Å, 3 Pd (1 at 2.76, 1 at 2.77 and 1 at 2.81 Å) and 2 Au at 2.77 Å", "Pt2": "5 Pt at 2.70 to 2.77 Å, 3 Pd (1 at 2.74 and 2 at 2.77 Å) and 2 Au at 2.80 and 2.82 Å", "Pt3": "7 Pt at 2.71 to 2.77 Å, 1 Pd at 2.72 Å and 2 Au at 2.80 and 2.82 Å", "Au": "2 Au at 2.75 and 2.78 Å, 2 Pd at 2.76 Å and 6 Pt (2 at 2.77, 2 at 2.80 and 2 at 2.82 Å)"}, "lowest_mixture_of_other_formulas": [{"formula": "Pt", "share_of_atoms": 0.6}, {"formula": "PdAu", "space_group": "I4_1/amd", "share_of_atoms": 0.4, "formation_energy_eV_per_atom": -0.111, "structure_is_from": "our own calculations"}], "energy_above_that_mixture_meV_per_atom": 79}, "notes_on_the_results": {"notes": ["No lower state came from starting with parallel or opposed spins."]}, "run_times": {"relaxation_and_ground_state": ["The learned potential PET-MAD, first guess at the structure, which DFT may not use (10 atoms): 13 s on 4 vCPUs (AMD EPYC).", "r²SCAN single point, 2 runs (10 atoms): 18 s (243 k-points, light settings) and 22 s (60 k-points, spin-polarised) on 4 vCPUs (Intel Xeon).", "r²SCAN single point, 18 runs (10 atoms): from 10 s to 31 s (both of those: 243 k-points, spin-polarised, light settings) on 16 vCPUs (Intel Xeon), summing to 5.4 min.", "r²SCAN relaxation (10 atoms, 243 k-points, 5 steps): 12 s on 16 vCPUs (Intel Xeon).", "r²SCAN single point with band energies (10 atoms, 315 k-points, bands at 396 k-points): 24 s on 16 vCPUs (Intel Xeon).", "r²SCAN single point with density of states (10 atoms, 128 k-points, 1,024-point k-mesh for the density of states): 19 s on 16 vCPUs (Intel Xeon).", "r²SCAN+SOC single point with density of states (10 atoms, 128 k-points, 1,024-point k-mesh for the density of states): 71 s on 16 vCPUs (Intel Xeon).", "Together these used 2.1 vCPU-hours."]}}